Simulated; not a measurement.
{"material": "Hf₂Ga₃ on BeTe(001)", "family": "metallic compounds on III–V and II–VI semiconductors", "design": {"semiconductor": "BeTe", "face": "(001)", "contact": "Hf2Ga3"}, "name": "Hf₂Ga₃ on BeTe(001)", "semiconductor": "BeTe", "semiconductor_face": "(001)", "contact": "Hf2Ga3", "contact_structure": "relaxed from COD 1522706", "contact_space_group": "Fdd2", "spin": "none, so any magnetic order is left out", "terminating_element": null, "segregated_element": null, "method": "Periodic cells of alternating semiconductor and contact, each with two interfaces and its own orientation of the contact, which takes the strain. The learned potential PET-MAD chose each cell's endings and arrangement. Our DFT code then relaxed all but the semiconductor's middle in r²SCAN (PAW, 480 eV). A barrier joins r²SCAN's Fermi level to the bulk's HSE06 band edges through the electrostatic potential in that middle, with spin–orbit coupling in the valence edge. It and the interface energy are means of the cell's two interfaces. The interface energy is against the bulk semiconductor and the strained contact, whose strain energy is the learned potential's, at the chemical potentials given, which are in the middle of any range that is left free, and against the pure element for any added atoms. That with no reservoir has each cell at the potentials that favour it least, of those that the two crystals allow. A relaxation has settled once its forces are under 0.12 eV/Å and the next step promises under 0.03 eV, or once they are under 0.35 eV/Å and two steps have gained under 0.03 eV.", "check_against_measurements": {"summary": "This method failed its comparison with measurements on such contacts. Against 47 published barriers of cleanly laid contacts on III–V crystals, nearly all pure metals and two on an antimony-covered face, it was 0.30 eV off (root mean square), and 0.19 eV too low on average. The difference between two contacts on one crystal was 0.22 eV off, which is worse than the 0.17 eV of predicting none, though the difference between two semiconductors under one metal did beat that. These compounds, the ordered alloys and interface energies are unchecked. So these values are this method's, and aren't known to be a real contact's.", "properties": {}}, "notes": ["every interface is clean and at 0 K; the search lets the outer 3 to 4 Å of each crystal mix, which for a reactive metal can take up most or all of the contact, as that may be only 11 Å thick", "the search is short and can miss the lowest arrangement, and the barriers have no image lowering or band bending", "the k-mesh is shifted to leave out the zone's centre, so states at a band's very edge aren't sampled; a negative barrier means that the Fermi level lies in the band, and its size is rough", "VASP supplied the band edges' small steps from the k-mesh to the true extrema, and the spin–orbit shift", "the comparison with measurements above has no II–VI crystal; in a separate one, electron barriers on ZnS, ZnTe and CdTe were nearly 0.4 eV too low"], "caution": "Some of these results are doubtful; see the notes after them.", "electron_barrier_eV": 1.71, "hole_barrier_eV": 0.7, "hse06_band_gap_eV": 2.41, "interface_energy_J_per_m2": 1.04, "interface_energy_with_no_reservoir_J_per_m2": 1.52, "values_are": "means over the cells", "cells_without_a_result": 0, "barrier_standard_error_eV": 0.1, "barrier_standard_error_is": "from the difference between a cell's two interfaces", "chemical_potentials_against_the_elements_eV": {"Be": -0.47, "Te": -0.47, "Hf": -0.7, "Ga": -0.47}, "cells": [{"contact_face": "(111)", "contact_strains_percent": [4.5, -1.8], "area_angstrom2": 80.1, "formula": "Be40Ga37Hf27Te45", "electron_barrier_eV": 1.63, "hole_barrier_eV": 0.78, "interface_energy_J_per_m2": 1.01, "rough_electron_barriers_at_the_semiconductors_upper_and_lower_faces_from_the_field_in_its_middle_eV": [1.44, 1.83], "k_mesh": [6, 2, 1], "largest_force_eV_per_angstrom": 0.109, "relaxation_settled": true, "thickest_mixed_layer_angstrom": 0.0, "contact_atoms": 64, "contact_atoms_over_3.6_angstrom_from_the_semiconductors": 47, "structure_from_the_learned_potential": {"lattice_angstrom": [[-4.002, 4.002, 0.0], [-12.007, -8.005, 0.0], [-0.605, -2.303, 39.839]], "species": ["Ga", "Ga", "Ga", "Ga", "Hf", "Hf", "Ga", "Ga", "Ga", "Ga", "Hf", "Hf", "Hf", "Hf", "Ga", "Be", "Te", "Te", "Te", "Te", "Te", "Be", "Be", "Be", "Be", "Te", "Te", "Te", "Te", "Te", "Be", "Be", "Be", "Be", "Be", "Te", "Te", "Te", "Te", "Te", "Be", "Be", "Be", "Be", "Be", "Te", "Te", "Te", "Te", "Te", "Be", "Be", "Be", "Be", "Be", "Te", "Te", "Te", "Te", "Te", "Be", "Be", "Be", "Be", "Be", "Te", "Te", "Te", "Te", "Te", "Be", "Be", "Be", "Be", "Be", "Te", "Te", "Te", "Te", "Te", "Be", "Be", "Be", "Be", "Be", "Te", "Te", "Te", "Te", "Te", "Be", "Be", "Be", "Be", "Be", "Te", "Te", "Te", "Te", "Te", "Ga", "Hf", "Hf", "Ga", "Hf", "Hf", "Ga", "Ga", "Hf", "Ga", "Ga", "Ga", "Ga", "Hf", "Hf", "Ga", "Ga", "Ga", "Ga", "Hf", "Hf", "Ga", "Ga", "Hf", "Hf", "Hf", "Hf", "Ga", "Ga", "Ga", "Ga", "Ga", "Ga", "Hf", "Hf", "Ga", "Ga", "Ga", "Ga", "Hf", "Hf", "Ga", "Ga", "Hf", "Hf", "Hf", "Hf", "Ga", "Ga"], "cartesian_positions_angstrom": [[-5.585, -3.442, -15.822], [-11.654, -7.422, -15.532], [-5.81, -0.852, -15.497], [-11.821, -4.873, -15.289], [-7.23, 1.822, -15.242], [-13.22, -2.224, -15.128], [-10.392, -1.805, -15.07], [-4.473, 2.255, -15.004], [-8.161, -3.565, -14.897], [-2.248, 0.483, -14.737], [-8.038, -0.93, -13.714], [-14.177, -4.966, -13.533], [-4.657, 0.104, -13.251], [-10.397, -3.903, -13.164], [-5.958, -2.782, -13.17], [-10.462, -1.154, -12.735], [-7.249, 1.559, -12.319], [-12.654, -2.178, -12.162], [-12.067, -6.038, -11.606], [-8.743, -2.357, -11.351], [-3.802, 1.955, -11.245], [-10.15, -6.005, -10.025], [-5.617, 2.032, -9.633], [-13.826, -5.996, -9.879], [-9.825, -1.984, -9.318], [-6.009, -0.033, -8.618], [-13.978, -3.966, -8.553], [-6.049, -3.858, -8.541], [-1.967, 0.05, -8.465], [-10.033, -4.139, -8.411], [-8.003, 0.045, -7.152], [-4.085, 0.009, -7.113], [-15.978, -4.005, -7.058], [-7.932, -4.024, -7.033], [-12.036, -4.014, -7.029], [-12.001, -2.02, -5.642], [-8.009, -1.979, -5.678], [-4.002, -1.987, -5.677], [-3.992, 2.0, -5.668], [-12.016, -6.015, -5.646], [-10.006, -6.004, -4.245], [-10.006, -2.001, -4.245], [-6.004, -2.001, -4.245], [-6.004, 2.001, -4.245], [-2.001, 2.001, -4.245], [-10.006, -4.002, -2.83], [-10.006, 0.0, -2.83], [-6.004, 0.0, -2.83], [-2.001, 0.0, -2.83], [-14.008, -4.002, -2.83], [-12.007, -4.002, -1.415], [-8.005, -4.002, -1.415], [-8.005, 0.0, -1.415], [-4.002, 0.0, -1.415], [-4.002, 4.002, -1.415], [-12.007, -2.001, 0.0], [-8.005, -2.001, 0.0], [-4.002, -2.001, 0.0], [-4.002, 2.001, 0.0], [-12.007, -6.004, 0.0], [-10.006, -6.004, 1.415], [-10.006, -2.001, 1.415], [-6.004, -2.001, 1.415], [-6.004, 2.001, 1.415], [-2.001, 2.001, 1.415], [-10.006, -4.002, 2.83], [-10.006, 0.0, 2.83], [-6.004, 0.0, 2.83], [-2.001, 0.0, 2.83], [-14.008, -4.002, 2.83], [-12.007, -4.002, 4.245], [-8.005, -4.002, 4.245], [-8.005, 0.0, 4.245], [-4.002, 0.0, 4.245], [-4.002, 4.002, 4.245], [-12.004, -2.007, 5.661], [-8.019, -1.997, 5.66], [-4.007, -1.995, 5.661], [-3.999, 2.001, 5.661], [-11.999, -6.015, 5.681], [-6.001, 1.992, 7.06], [-6.021, -1.963, 7.058], [-9.982, -6.032, 7.081], [-2.009, 1.991, 7.078], [-10.017, -1.984, 7.077], [-9.984, -4.017, 8.479], [-6.007, -3.948, 8.474], [-2.038, -0.029, 8.486], [-13.982, -4.036, 8.538], [-6.043, 0.019, 8.516], [-4.05, 3.938, 9.863], [-7.999, -3.861, 9.876], [-11.935, -4.081, 9.918], [-4.034, -0.144, 9.908], [-8.063, 0.114, 9.951], [-11.807, -1.946, 11.159], [-4.0, 1.904, 11.172], [-11.879, -6.176, 11.444], [-7.981, -1.855, 11.366], [-4.251, -1.984, 11.534], [-6.076, 1.37, 13.007], [-9.599, -6.37, 13.309], [-9.984, -1.248, 13.435], [-10.935, -3.778, 13.541], [-3.825, 3.142, 13.681], [-6.481, -1.787, 13.914], [-8.385, -3.877, 13.976], [-2.476, 0.134, 14.116], [-12.699, -5.656, 14.299], [-8.11, 0.409, 14.663], [-14.212, -3.669, 15.624], [-4.22, -1.132, 15.499], [-10.298, -5.01, 15.764], [-5.616, 1.415, 15.723], [-11.719, -2.378, 15.944], [-8.842, -1.933, 15.912], [-2.924, 1.97, 16.122], [-6.629, -3.748, 16.025], [-0.808, 0.176, 16.183], [-6.466, -1.265, 17.368], [-12.555, -5.314, 17.546], [-7.962, 1.235, 17.569], [-13.924, -2.606, 17.92], [-2.974, -0.129, 17.949], [-8.877, -4.005, 17.905], [-9.63, -0.787, 18.504], [-3.66, 3.279, 18.585], [-11.395, -3.001, 18.615], [-5.446, 1.092, 18.501], [-7.148, -2.699, 19.642], [-13.246, -6.725, 19.809], [-7.293, -0.051, 19.995], [-13.365, -4.076, 20.098], [-10.77, -5.464, 20.35], [-4.725, -1.494, 20.218], [-1.97, -1.055, 20.444], [-7.95, -5.019, 20.403], [-9.731, -2.793, 20.514], [-3.817, 1.179, 20.524], [-9.547, -0.261, 21.782], [-15.62, -4.36, 21.912], [-6.988, -1.718, 22.117], [-12.983, -5.741, 22.259], [-5.999, 0.936, 22.36], [-11.989, -3.089, 22.326], [-8.721, -3.837, 22.894], [-2.737, 0.241, 22.966], [-10.482, -6.065, 23.036], [-4.476, -1.929, 22.987]]}, "structure_relaxed_in_r2scan": {"lattice_angstrom": [[-4.002, 4.002, 0.0], [-12.007, -8.005, 0.0], [-0.633, -2.283, 39.839]], "species": ["Ga", "Ga", "Ga", "Ga", "Hf", "Hf", "Ga", "Ga", "Ga", "Ga", "Hf", "Hf", "Hf", "Hf", "Ga", "Be", "Te", "Te", "Te", "Te", "Te", "Be", "Be", "Be", "Be", "Te", "Te", "Te", "Te", "Te", "Be", "Be", "Be", "Be", "Be", "Te", "Te", "Te", "Te", "Te", "Be", "Be", "Be", "Be", "Be", "Te", "Te", "Te", "Te", "Te", "Be", "Be", "Be", "Be", "Be", "Te", "Te", "Te", "Te", "Te", "Be", "Be", "Be", "Be", "Be", "Te", "Te", "Te", "Te", "Te", "Be", "Be", "Be", "Be", "Be", "Te", "Te", "Te", "Te", "Te", "Be", "Be", "Be", "Be", "Be", "Te", "Te", "Te", "Te", "Te", "Be", "Be", "Be", "Be", "Be", "Te", "Te", "Te", "Te", "Te", "Ga", "Hf", "Hf", "Ga", "Hf", "Hf", "Ga", "Ga", "Hf", "Ga", "Ga", "Ga", "Ga", "Hf", "Hf", "Ga", "Ga", "Ga", "Ga", "Hf", "Hf", "Ga", "Ga", "Hf", "Hf", "Hf", "Hf", "Ga", "Ga", "Ga", "Ga", "Ga", "Ga", "Hf", "Hf", "Ga", "Ga", "Ga", "Ga", "Hf", "Hf", "Ga", "Ga", "Hf", "Hf", "Hf", "Hf", "Ga", "Ga"], "cartesian_positions_angstrom": [[-5.598, -3.438, -15.832], [-11.655, -7.466, -15.526], [-5.753, -0.855, -15.496], [-11.77, -4.907, -15.305], [-7.218, 1.781, -15.199], [-13.193, -2.249, -15.086], [-10.359, -1.821, -15.049], [-4.445, 2.196, -15.019], [-8.159, -3.588, -14.872], [-2.246, 0.411, -14.779], [-8.008, -0.927, -13.683], [-14.111, -5.083, -13.598], [-4.655, 0.072, -13.214], [-10.454, -3.923, -13.158], [-5.925, -2.784, -13.203], [-10.466, -1.114, -12.692], [-7.264, 1.563, -12.247], [-12.634, -2.096, -12.094], [-12.068, -5.968, -11.512], [-8.752, -2.378, -11.358], [-3.817, 2.056, -11.288], [-10.122, -6.018, -10.003], [-5.665, 2.041, -9.707], [-13.874, -5.959, -9.868], [-9.845, -1.985, -9.345], [-6.004, -0.023, -8.625], [-14.0, -3.958, -8.509], [-6.046, -3.863, -8.524], [-1.983, 0.052, -8.485], [-10.03, -4.127, -8.398], [-7.988, 0.045, -7.152], [-4.081, 0.013, -7.123], [-16.003, -4.004, -7.057], [-7.93, -4.015, -7.023], [-12.036, -4.011, -7.022], [-12.001, -2.013, -5.632], [-8.006, -1.973, -5.67], [-4.004, -1.984, -5.678], [-3.997, 1.998, -5.665], [-12.021, -6.014, -5.642], [-10.006, -6.004, -4.245], [-10.006, -2.001, -4.245], [-6.004, -2.001, -4.245], [-6.004, 2.001, -4.245], [-2.001, 2.001, -4.245], [-10.006, -4.002, -2.83], [-10.006, 0.0, -2.83], [-6.004, 0.0, -2.83], [-2.001, 0.0, -2.83], [-14.008, -4.002, -2.83], [-12.007, -4.002, -1.415], [-8.005, -4.002, -1.415], [-8.005, 0.0, -1.415], [-4.002, 0.0, -1.415], [-4.002, 4.002, -1.415], [-12.007, -2.001, 0.0], [-8.005, -2.001, 0.0], [-4.002, -2.001, 0.0], [-4.002, 2.001, 0.0], [-12.007, -6.004, 0.0], [-10.006, -6.004, 1.415], [-10.006, -2.001, 1.415], [-6.004, -2.001, 1.415], [-6.004, 2.001, 1.415], [-2.001, 2.001, 1.415], [-10.006, -4.002, 2.83], [-10.006, 0.0, 2.83], [-6.004, 0.0, 2.83], [-2.001, 0.0, 2.83], [-14.008, -4.002, 2.83], [-12.007, -4.002, 4.245], [-8.005, -4.002, 4.245], [-8.005, 0.0, 4.245], [-4.002, 0.0, 4.245], [-4.002, 4.002, 4.245], [-12.007, -2.003, 5.651], [-8.014, -1.995, 5.653], [-4.003, -1.992, 5.658], [-4.001, 2.004, 5.662], [-12.005, -6.013, 5.677], [-5.998, 2.003, 7.069], [-6.016, -1.964, 7.053], [-9.985, -6.029, 7.074], [-2.012, 1.993, 7.087], [-10.017, -1.976, 7.062], [-9.988, -4.002, 8.449], [-6.004, -3.948, 8.459], [-2.032, -0.017, 8.502], [-13.985, -4.022, 8.527], [-6.042, 0.016, 8.5], [-4.027, 3.962, 9.889], [-8.008, -3.865, 9.844], [-11.933, -4.055, 9.896], [-4.049, -0.126, 9.912], [-8.056, 0.089, 9.937], [-11.822, -1.918, 11.129], [-4.015, 1.923, 11.158], [-11.886, -6.109, 11.433], [-7.98, -1.875, 11.345], [-4.283, -2.015, 11.513], [-6.177, 1.572, 13.07], [-9.586, -6.448, 13.263], [-9.956, -1.267, 13.391], [-10.906, -3.756, 13.562], [-3.826, 3.214, 13.624], [-6.447, -1.865, 13.893], [-8.374, -3.979, 14.038], [-2.515, 0.164, 14.148], [-12.698, -5.629, 14.29], [-8.041, 0.357, 14.792], [-14.219, -3.644, 15.626], [-4.248, -1.149, 15.481], [-10.287, -5.018, 15.748], [-5.552, 1.388, 15.742], [-11.714, -2.374, 15.957], [-8.843, -1.99, 15.887], [-2.893, 2.007, 16.132], [-6.614, -3.783, 16.04], [-0.785, 0.163, 16.176], [-6.481, -1.3, 17.362], [-12.524, -5.308, 17.536], [-7.952, 1.215, 17.533], [-13.903, -2.61, 17.932], [-2.986, -0.126, 17.908], [-8.887, -4.02, 17.92], [-9.63, -0.772, 18.518], [-3.654, 3.291, 18.599], [-11.414, -2.99, 18.649], [-5.47, 1.074, 18.527], [-7.16, -2.694, 19.671], [-13.248, -6.712, 19.807], [-7.3, -0.079, 19.987], [-13.376, -4.087, 20.091], [-10.744, -5.468, 20.332], [-4.712, -1.507, 20.187], [-1.962, -1.052, 20.427], [-7.945, -5.024, 20.411], [-9.721, -2.797, 20.529], [-3.794, 1.161, 20.525], [-9.548, -0.268, 21.771], [-15.621, -4.375, 21.921], [-6.991, -1.709, 22.122], [-12.985, -5.732, 22.254], [-6.018, 0.936, 22.354], [-12.019, -3.083, 22.329], [-8.708, -3.84, 22.928], [-2.72, 0.213, 23.012], [-10.505, -6.04, 23.04], [-4.489, -1.935, 22.955]]}}, {"contact_face": "(110)", "contact_strains_percent": [4.0, 2.7], "area_angstrom2": 96.1, "formula": "Be46Ga38Hf31Te54", "electron_barrier_eV": 1.83, "hole_barrier_eV": 0.58, "interface_energy_J_per_m2": 0.96, "rough_electron_barriers_at_the_semiconductors_upper_and_lower_faces_from_the_field_in_its_middle_eV": [1.99, 1.67], "k_mesh": [6, 2, 1], "largest_force_eV_per_angstrom": 0.07, "relaxation_settled": true, "thickest_mixed_layer_angstrom": 0.0, "contact_atoms": 69, "contact_atoms_over_3.6_angstrom_from_the_semiconductors": 48, "structure_from_the_learned_potential": {"lattice_angstrom": [[4.002, 4.002, 0.0], [-12.007, 12.007, 0.0], [1.97, 1.683, 38.418]], "species": ["Ga", "Ga", "Ga", "Ga", "Ga", "Ga", "Ga", "Ga", "Hf", "Hf", "Hf", "Ga", "Ga", "Hf", "Hf", "Hf", "Ga", "Hf", "Hf", "Te", "Te", "Te", "Te", "Te", "Te", "Be", "Be", "Be", "Be", "Be", "Te", "Te", "Te", "Te", "Te", "Te", "Be", "Be", "Be", "Be", "Be", "Be", "Te", "Te", "Te", "Te", "Te", "Te", "Be", "Be", "Be", "Be", "Be", "Be", "Te", "Te", "Te", "Te", "Te", "Te", "Be", "Be", "Be", "Be", "Be", "Be", "Te", "Te", "Te", "Te", "Te", "Te", "Be", "Be", "Be", "Be", "Be", "Be", "Te", "Te", "Te", "Te", "Te", "Te", "Be", "Be", "Be", "Be", "Be", "Be", "Te", "Te", "Te", "Te", "Te", "Te", "Be", "Be", "Be", "Be", "Be", "Be", "Te", "Te", "Te", "Te", "Te", "Te", "Be", "Be", "Be", "Be", "Be", "Te", "Te", "Te", "Te", "Te", "Te", "Hf", "Ga", "Hf", "Hf", "Hf", "Hf", "Ga", "Ga", "Hf", "Hf", "Ga", "Ga", "Ga", "Ga", "Ga", "Ga", "Ga", "Ga", "Hf", "Hf", "Ga", "Ga", "Hf", "Hf", "Hf", "Hf", "Ga", "Ga", "Hf", "Hf", "Ga", "Ga", "Ga", "Ga", "Ga", "Ga", "Ga", "Ga", "Hf", "Hf", "Ga", "Ga", "Hf", "Hf", "Hf", "Hf", "Ga", "Ga", "Hf", "Hf"], "cartesian_positions_angstrom": [[-4.106, 10.446, -15.891], [1.904, 4.518, -15.872], [-6.474, 11.687, -15.589], [1.378, 1.648, -15.57], [-0.367, 5.849, -15.477], [-4.294, 7.768, -15.415], [-1.709, 8.114, -15.345], [-7.732, 14.025, -15.224], [-2.977, 5.275, -14.727], [-9.105, 11.304, -14.592], [-6.107, 6.509, -13.926], [-8.195, 8.389, -13.92], [-2.214, 2.526, -13.908], [3.755, 4.342, -13.636], [-5.659, 9.852, -13.567], [0.4, 3.902, -13.527], [-9.589, 13.772, -13.277], [-6.729, 12.879, -12.895], [-1.225, 7.325, -12.854], [-8.076, 10.46, -11.878], [-3.435, 9.248, -11.748], [-3.732, 5.716, -11.961], [-0.009, 2.087, -11.262], [0.151, 5.679, -11.138], [-8.026, 14.532, -11.059], [-2.348, 9.942, -9.689], [-1.973, 5.883, -9.929], [-10.031, 10.106, -9.663], [1.948, 2.091, -9.769], [2.078, 5.997, -9.736], [-6.024, 8.025, -8.697], [-5.945, 11.987, -8.673], [-2.033, 7.885, -8.517], [-2.06, 3.991, -8.429], [-9.913, 12.116, -8.402], [2.006, 4.037, -8.335], [-7.975, 8.007, -7.198], [-4.13, 7.954, -7.143], [-7.832, 12.035, -7.093], [-0.07, 7.994, -7.032], [-11.951, 12.012, -6.993], [-0.033, 4.029, -7.002], [-7.98, 10.001, -5.703], [-7.977, 14.006, -5.64], [-4.023, 5.999, -5.669], [-4.014, 9.994, -5.722], [-0.002, 2.017, -5.631], [-0.014, 6.012, -5.628], [-2.001, 10.006, -4.245], [-6.004, 10.006, -4.245], [2.001, 6.004, -4.245], [-2.001, 6.004, -4.245], [-6.004, 14.008, -4.245], [2.001, 2.001, -4.245], [-6.004, 8.005, -2.83], [-6.004, 12.007, -2.83], [-2.001, 4.002, -2.83], [-2.001, 8.005, -2.83], [-10.006, 12.007, -2.83], [2.001, 4.002, -2.83], [0.0, 8.005, -1.415], [-4.002, 8.005, -1.415], [4.002, 4.002, -1.415], [0.0, 4.002, -1.415], [-4.002, 12.007, -1.415], [-8.005, 12.007, -1.415], [-4.002, 6.004, 0.0], [-4.002, 10.006, 0.0], [0.0, 2.001, 0.0], [0.0, 6.004, 0.0], [-8.005, 10.006, 0.0], [-8.005, 14.008, 0.0], [2.001, 6.004, 1.415], [-2.001, 6.004, 1.415], [-6.004, 14.008, 1.415], [2.001, 2.001, 1.415], [-2.001, 10.006, 1.415], [-6.004, 10.006, 1.415], [-2.001, 4.002, 2.83], [-2.001, 8.005, 2.83], [-10.006, 12.007, 2.83], [2.001, 4.002, 2.83], [-6.004, 8.005, 2.83], [-6.004, 12.007, 2.83], [4.002, 4.002, 4.245], [0.0, 4.002, 4.245], [-4.002, 12.007, 4.245], [-8.005, 12.007, 4.245], [0.0, 8.005, 4.245], [-4.002, 8.005, 4.245], [-0.019, 2.003, 5.698], [-0.001, 5.998, 5.676], [-8.009, 10.017, 5.622], [-8.039, 14.032, 5.685], [-3.97, 5.984, 5.647], [-3.98, 9.989, 5.628], [-6.003, 10.01, 6.981], [-1.968, 9.913, 7.015], [-10.003, 10.158, 7.045], [-1.988, 5.961, 7.099], [1.975, 5.934, 7.159], [1.955, 2.073, 7.199], [-5.966, 7.943, 8.32], [-5.958, 12.07, 8.337], [-1.974, 7.956, 8.531], [-10.069, 12.043, 8.599], [-2.066, 3.993, 8.579], [2.01, 4.037, 8.654], [-3.965, 11.904, 9.648], [-7.97, 12.054, 9.63], [-4.049, 7.862, 9.792], [-0.037, 4.1, 9.9], [-0.002, 7.988, 10.058], [-7.624, 9.951, 10.927], [-4.069, 9.933, 11.103], [-4.196, 6.068, 11.406], [-0.013, 2.121, 11.397], [-0.114, 6.012, 11.628], [-7.868, 13.845, 11.65], [-9.468, 11.209, 12.622], [-4.532, 12.406, 13.054], [-6.392, 6.46, 13.33], [3.54, 4.246, 13.368], [-5.964, 9.773, 13.438], [0.219, 3.812, 13.686], [-3.792, 7.806, 13.706], [-9.833, 13.654, 13.875], [-6.979, 12.848, 14.362], [-0.929, 6.93, 14.307], [-2.29, 4.352, 14.793], [-8.3, 10.253, 14.995], [1.559, 5.754, 15.085], [-4.664, 11.392, 15.365], [-4.525, 5.623, 15.285], [-10.659, 11.422, 15.375], [-5.818, 7.921, 15.654], [0.172, 1.823, 15.652], [-3.146, 9.16, 16.197], [2.719, 3.187, 16.225], [-2.36, 6.404, 16.638], [-8.447, 12.411, 16.707], [-0.313, 4.358, 16.954], [-6.437, 10.272, 17.127], [-5.787, 13.634, 17.375], [0.243, 7.715, 17.263], [-7.624, 7.617, 17.694], [-1.657, 1.724, 17.592], [-4.852, 6.838, 18.106], [-10.924, 12.816, 18.135], [-2.198, 8.243, 18.696], [-8.265, 14.233, 18.723], [-4.535, 9.463, 19.094], [1.453, 3.465, 19.025], [-8.572, 11.45, 19.101], [-2.497, 5.462, 19.016], [0.263, 5.788, 19.369], [-5.768, 11.749, 19.469], [-7.18, 9.102, 20.057], [-1.154, 3.112, 20.016], [-6.294, 6.346, 20.514], [-0.391, 0.354, 20.505], [-0.266, 8.225, 20.768], [-6.385, 14.21, 20.83], [-9.768, 13.579, 21.063], [-3.641, 7.689, 21.081], [-7.614, 11.566, 21.477], [-1.585, 5.613, 21.383], [-4.823, 10.72, 21.973], [1.144, 4.876, 21.936]]}, "structure_relaxed_in_r2scan": {"lattice_angstrom": [[4.002, 4.002, 0.0], [-12.007, 12.007, 0.0], [2.002, 1.685, 38.335]], "species": ["Ga", "Ga", "Ga", "Ga", "Ga", "Ga", "Ga", "Ga", "Hf", "Hf", "Hf", "Ga", "Ga", "Hf", "Hf", "Hf", "Ga", "Hf", "Hf", "Te", "Te", "Te", "Te", "Te", "Te", "Be", "Be", "Be", "Be", "Be", "Te", "Te", "Te", "Te", "Te", "Te", "Be", "Be", "Be", "Be", "Be", "Be", "Te", "Te", "Te", "Te", "Te", "Te", "Be", "Be", "Be", "Be", "Be", "Be", "Te", "Te", "Te", "Te", "Te", "Te", "Be", "Be", "Be", "Be", "Be", "Be", "Te", "Te", "Te", "Te", "Te", "Te", "Be", "Be", "Be", "Be", "Be", "Be", "Te", "Te", "Te", "Te", "Te", "Te", "Be", "Be", "Be", "Be", "Be", "Be", "Te", "Te", "Te", "Te", "Te", "Te", "Be", "Be", "Be", "Be", "Be", "Be", "Te", "Te", "Te", "Te", "Te", "Te", "Be", "Be", "Be", "Be", "Be", "Te", "Te", "Te", "Te", "Te", "Te", "Hf", "Ga", "Hf", "Hf", "Hf", "Hf", "Ga", "Ga", "Hf", "Hf", "Ga", "Ga", "Ga", "Ga", "Ga", "Ga", "Ga", "Ga", "Hf", "Hf", "Ga", "Ga", "Hf", "Hf", "Hf", "Hf", "Ga", "Ga", "Hf", "Hf", "Ga", "Ga", "Ga", "Ga", "Ga", "Ga", "Ga", "Ga", "Hf", "Hf", "Ga", "Ga", "Hf", "Hf", "Hf", "Hf", "Ga", "Ga", "Hf", "Hf"], "cartesian_positions_angstrom": [[-4.159, 10.438, -15.886], [1.84, 4.464, -15.815], [-6.542, 11.694, -15.593], [1.378, 1.64, -15.575], [-0.477, 5.763, -15.49], [-4.325, 7.775, -15.448], [-1.769, 8.078, -15.334], [-7.763, 14.042, -15.219], [-3.096, 5.331, -14.666], [-9.13, 11.309, -14.567], [-6.154, 6.488, -13.973], [-8.263, 8.423, -13.976], [-2.396, 2.586, -13.992], [3.762, 4.378, -13.659], [-5.681, 9.847, -13.615], [0.338, 3.858, -13.522], [-9.586, 13.78, -13.286], [-6.745, 12.88, -12.894], [-1.228, 7.344, -12.807], [-8.054, 10.466, -11.87], [-3.452, 9.261, -11.762], [-3.69, 5.734, -11.877], [-0.001, 2.079, -11.257], [0.187, 5.68, -11.149], [-8.025, 14.545, -11.066], [-2.33, 9.942, -9.693], [-1.932, 5.883, -9.925], [-9.996, 10.107, -9.716], [1.966, 2.076, -9.773], [2.102, 5.998, -9.732], [-6.022, 8.021, -8.672], [-5.934, 12.004, -8.652], [-2.014, 7.891, -8.513], [-2.036, 3.998, -8.427], [-9.905, 12.098, -8.409], [2.015, 4.028, -8.338], [-7.982, 8.011, -7.178], [-4.124, 7.956, -7.131], [-7.832, 12.039, -7.093], [-0.047, 7.998, -7.032], [-11.942, 12.006, -7.001], [-0.016, 4.028, -6.999], [-7.974, 10.006, -5.696], [-7.976, 14.008, -5.638], [-4.019, 6.0, -5.663], [-4.013, 9.994, -5.714], [0.002, 2.013, -5.635], [-0.01, 6.016, -5.628], [-2.001, 10.006, -4.245], [-6.004, 10.006, -4.245], [2.001, 6.004, -4.245], [-2.001, 6.004, -4.245], [-6.004, 14.008, -4.245], [2.001, 2.001, -4.245], [-6.004, 8.005, -2.83], [-6.004, 12.007, -2.83], [-2.001, 4.002, -2.83], [-2.001, 8.005, -2.83], [-10.006, 12.007, -2.83], [2.001, 4.002, -2.83], [0.0, 8.005, -1.415], [-4.002, 8.005, -1.415], [4.002, 4.002, -1.415], [0.0, 4.002, -1.415], [-4.002, 12.007, -1.415], [-8.005, 12.007, -1.415], [-4.002, 6.004, 0.0], [-4.002, 10.006, 0.0], [0.0, 2.001, 0.0], [0.0, 6.004, 0.0], [-8.005, 10.006, 0.0], [-8.005, 14.008, 0.0], [2.001, 6.004, 1.415], [-2.001, 6.004, 1.415], [-6.004, 14.008, 1.415], [2.001, 2.001, 1.415], [-2.001, 10.006, 1.415], [-6.004, 10.006, 1.415], [-2.001, 4.002, 2.83], [-2.001, 8.005, 2.83], [-10.006, 12.007, 2.83], [2.001, 4.002, 2.83], [-6.004, 8.005, 2.83], [-6.004, 12.007, 2.83], [4.002, 4.002, 4.245], [0.0, 4.002, 4.245], [-4.002, 12.007, 4.245], [-8.005, 12.007, 4.245], [0.0, 8.005, 4.245], [-4.002, 8.005, 4.245], [-0.012, 2.006, 5.689], [0.005, 5.999, 5.678], [-8.005, 10.016, 5.624], [-8.025, 14.036, 5.676], [-3.965, 5.982, 5.658], [-3.98, 9.988, 5.635], [-6.003, 10.006, 6.989], [-1.967, 9.913, 7.021], [-9.993, 10.152, 7.044], [-1.975, 5.95, 7.11], [1.988, 5.938, 7.14], [1.974, 2.063, 7.166], [-5.97, 7.942, 8.328], [-5.964, 12.067, 8.35], [-1.967, 7.951, 8.542], [-10.042, 12.053, 8.57], [-2.042, 3.977, 8.602], [2.035, 4.037, 8.612], [-3.972, 11.904, 9.659], [-7.965, 12.068, 9.673], [-4.05, 7.88, 9.795], [0.015, 4.08, 9.875], [-0.002, 7.992, 10.06], [-7.605, 9.939, 10.958], [-4.059, 9.932, 11.116], [-4.17, 6.105, 11.434], [0.203, 2.123, 11.462], [-0.017, 5.971, 11.611], [-7.8, 13.872, 11.614], [-9.448, 11.228, 12.622], [-4.556, 12.42, 13.054], [-6.418, 6.446, 13.341], [3.489, 4.212, 13.374], [-5.91, 9.803, 13.482], [0.171, 3.805, 13.77], [-3.751, 7.686, 13.762], [-9.857, 13.607, 13.956], [-6.997, 12.825, 14.32], [-0.865, 6.943, 14.239], [-2.327, 4.349, 14.829], [-8.306, 10.246, 14.974], [1.495, 5.762, 15.187], [-4.658, 11.474, 15.395], [-4.594, 5.615, 15.34], [-10.707, 11.37, 15.369], [-5.882, 7.891, 15.629], [0.101, 1.796, 15.644], [-3.24, 9.174, 16.188], [2.655, 3.208, 16.211], [-2.378, 6.438, 16.582], [-8.493, 12.429, 16.634], [-0.36, 4.343, 16.973], [-6.428, 10.27, 17.075], [-5.781, 13.639, 17.335], [0.236, 7.742, 17.315], [-7.62, 7.594, 17.73], [-1.677, 1.668, 17.653], [-4.853, 6.841, 18.08], [-10.918, 12.775, 18.082], [-2.225, 8.243, 18.673], [-8.266, 14.2, 18.697], [-4.586, 9.461, 19.068], [1.439, 3.454, 18.995], [-8.554, 11.485, 19.046], [-2.456, 5.51, 18.991], [0.242, 5.79, 19.364], [-5.815, 11.775, 19.405], [-7.242, 9.138, 20.028], [-1.16, 3.122, 20.003], [-6.38, 6.374, 20.412], [-0.425, 0.364, 20.42], [-0.277, 8.249, 20.678], [-6.382, 14.246, 20.77], [-9.777, 13.602, 21.028], [-3.668, 7.672, 21.033], [-7.606, 11.574, 21.436], [-1.584, 5.597, 21.381], [-4.838, 10.722, 21.888], [1.124, 4.789, 21.897]]}}, {"contact_face": "(111)", "contact_strains_percent": [4.5, -1.8], "area_angstrom2": 80.1, "formula": "Be40Ga39Hf30Te46", "electron_barrier_eV": 1.53, "hole_barrier_eV": 0.88, "interface_energy_J_per_m2": 1.11, "rough_electron_barriers_at_the_semiconductors_upper_and_lower_faces_from_the_field_in_its_middle_eV": [1.69, 1.37], "k_mesh": [6, 2, 1], "largest_force_eV_per_angstrom": 0.092, "relaxation_settled": true, "thickest_mixed_layer_angstrom": 0.4, "contact_atoms": 69, "contact_atoms_over_3.6_angstrom_from_the_semiconductors": 50, "structure_from_the_learned_potential": {"lattice_angstrom": [[4.002, 4.002, 0.0], [-12.007, 8.005, 0.0], [-5.789, 1.152, 40.97]], "species": ["Ga", "Ga", "Hf", "Hf", "Ga", "Ga", "Ga", "Ga", "Hf", "Hf", "Ga", "Ga", "Hf", "Hf", "Hf", "Ga", "Te", "Te", "Te", "Te", "Te", "Te", "Be", "Be", "Be", "Be", "Be", "Te", "Te", "Te", "Te", "Te", "Be", "Be", "Be", "Be", "Be", "Te", "Te", "Te", "Te", "Te", "Be", "Be", "Be", "Be", "Be", "Te", "Te", "Te", "Te", "Te", "Be", "Be", "Be", "Be", "Be", "Te", "Te", "Te", "Te", "Te", "Be", "Be", "Be", "Be", "Be", "Te", "Te", "Te", "Te", "Te", "Be", "Be", "Be", "Be", "Be", "Te", "Te", "Te", "Te", "Te", "Be", "Be", "Be", "Be", "Be", "Te", "Te", "Te", "Te", "Te", "Be", "Be", "Be", "Be", "Te", "Te", "Te", "Te", "Te", "Hf", "Be", "Hf", "Hf", "Ga", "Ga", "Hf", "Hf", "Ga", "Ga", "Hf", "Hf", "Ga", "Ga", "Ga", "Ga", "Hf", "Hf", "Ga", "Ga", "Ga", "Ga", "Hf", "Hf", "Ga", "Ga", "Hf", "Hf", "Hf", "Hf", "Ga", "Ga", "Ga", "Ga", "Ga", "Ga", "Hf", "Hf", "Ga", "Ga", "Ga", "Ga", "Hf", "Hf", "Ga", "Ga", "Hf", "Hf", "Hf", "Hf", "Ga", "Ga", "Ga", "Ga"], "cartesian_positions_angstrom": [[-8.248, 7.51, -16.215], [-0.206, 5.401, -16.066], [-1.632, 2.838, -16.177], [-5.65, 8.903, -15.939], [-5.14, 6.129, -15.89], [2.707, 4.028, -15.825], [1.07, 1.9, -15.687], [-2.949, 7.944, -15.601], [-4.375, 3.892, -14.359], [-8.412, 9.693, -14.372], [-2.207, 5.831, -14.059], [-9.821, 7.14, -14.032], [-7.109, 6.276, -13.978], [0.726, 4.198, -13.666], [0.01, 0.701, -13.452], [-5.163, 8.26, -13.373], [-1.878, 2.976, -13.414], [-4.718, 5.824, -12.123], [-8.094, 10.294, -11.529], [-8.19, 5.933, -11.338], [-0.145, 6.01, -11.329], [0.254, 2.231, -11.108], [-6.122, 5.876, -10.056], [-6.183, 10.074, -10.016], [-1.991, 2.046, -9.966], [-9.825, 10.061, -9.788], [-1.677, 5.933, -9.587], [-6.041, 7.962, -8.656], [-6.024, 4.005, -8.506], [-9.974, 8.001, -8.499], [2.065, 4.078, -8.462], [-2.05, 3.95, -8.423], [-4.076, 8.005, -7.129], [-7.973, 7.966, -7.104], [-11.96, 8.034, -7.047], [0.035, 4.001, -7.057], [-4.044, 4.015, -7.016], [0.017, 2.013, -5.645], [-8.006, 5.984, -5.684], [-7.99, 9.99, -5.688], [-0.012, 6.001, -5.651], [-4.018, 6.028, -5.676], [-6.004, 10.006, -4.245], [-2.001, 6.004, -4.245], [-6.004, 6.004, -4.245], [2.001, 2.001, -4.245], [-2.001, 2.001, -4.245], [-10.006, 8.005, -2.83], [-2.001, 8.005, -2.83], [-6.004, 8.005, -2.83], [2.001, 4.002, -2.83], [-2.001, 4.002, -2.83], [-4.002, 8.005, -1.415], [0.0, 4.002, -1.415], [-4.002, 4.002, -1.415], [-8.005, 8.005, -1.415], [4.002, 4.002, -1.415], [-8.005, 6.004, 0.0], [0.0, 6.004, 0.0], [-4.002, 6.004, 0.0], [-8.005, 10.006, 0.0], [0.0, 2.001, 0.0], [-2.001, 6.004, 1.415], [2.001, 2.001, 1.415], [-2.001, 2.001, 1.415], [-6.004, 6.004, 1.415], [-6.004, 10.006, 1.415], [-2.001, 8.005, 2.83], [2.001, 4.002, 2.83], [-2.001, 4.002, 2.83], [-6.004, 8.005, 2.83], [-10.006, 8.005, 2.83], [0.0, 4.002, 4.245], [-8.005, 8.005, 4.245], [4.002, 4.002, 4.245], [-4.002, 4.002, 4.245], [-4.002, 8.005, 4.245], [0.005, 6.001, 5.652], [-8.015, 10.004, 5.647], [-0.03, 2.014, 5.66], [-3.981, 5.994, 5.678], [-7.99, 5.999, 5.682], [1.984, 2.067, 7.022], [-6.018, 9.941, 7.058], [-2.037, 2.025, 7.079], [-1.963, 6.044, 7.095], [-5.966, 5.92, 7.128], [-10.122, 8.032, 8.345], [-5.943, 7.967, 8.536], [-2.052, 7.964, 8.556], [-1.942, 3.997, 8.537], [1.947, 4.042, 8.541], [-8.082, 8.044, 9.512], [-4.012, 3.921, 9.725], [-0.001, 0.131, 9.822], [-0.02, 3.907, 10.035], [-8.079, 10.018, 10.934], [-7.97, 5.992, 11.048], [0.027, 5.992, 11.307], [-4.276, 5.874, 11.534], [0.211, 1.917, 11.701], [-6.1, 8.174, 11.782], [-3.486, 7.984, 12.368], [-9.312, 9.604, 13.435], [-5.156, 3.63, 13.437], [-6.644, 10.988, 13.602], [-2.493, 5.019, 13.721], [0.187, 4.133, 13.787], [-8.024, 5.999, 13.9], [-2.48, 2.556, 13.803], [-6.883, 8.461, 14.329], [-4.578, 6.796, 14.475], [-0.633, 0.682, 14.456], [1.373, 2.336, 15.667], [-6.554, 4.403, 15.671], [-3.858, 4.401, 15.914], [-7.933, 10.407, 15.964], [-1.348, 5.924, 16.155], [-9.374, 7.87, 16.226], [-0.973, 3.127, 16.24], [-4.968, 9.08, 16.349], [1.306, 5.023, 16.334], [-6.69, 6.945, 16.435], [-4.173, 6.718, 17.744], [-0.204, 0.744, 17.739], [-5.587, 4.162, 18.08], [-9.595, 10.157, 18.088], [-2.97, 3.127, 18.251], [-6.992, 9.139, 18.285], [-7.7, 5.854, 18.866], [0.331, 3.862, 18.796], [-9.91, 7.636, 18.935], [-1.853, 5.632, 18.876], [-5.621, 7.385, 19.998], [-1.637, 1.366, 20.014], [-2.98, 7.535, 20.332], [1.0, 1.571, 20.345], [-8.406, 10.951, 20.609], [-4.385, 4.938, 20.558], [0.06, 6.153, 20.74], [-7.932, 8.168, 20.758], [-5.74, 9.964, 20.871], [-1.699, 3.956, 20.817], [-7.222, 5.772, 22.141], [0.79, 3.8, 22.185], [-4.68, 7.166, 22.445], [-0.623, 1.219, 22.483], [-2.02, 6.174, 22.629], [-9.975, 8.254, 22.65], [-6.708, 8.886, 23.307], [-2.703, 2.936, 23.253], [-8.886, 10.72, 23.352], [-4.909, 4.669, 23.259], [-8.641, 6.444, 24.38], [-0.689, 4.476, 24.468]]}, "structure_relaxed_in_r2scan": {"lattice_angstrom": [[4.002, 4.002, 0.0], [-12.007, 8.005, 0.0], [-5.755, 1.228, 41.028]], "species": ["Ga", "Ga", "Hf", "Hf", "Ga", "Ga", "Ga", "Ga", "Hf", "Hf", "Ga", "Ga", "Hf", "Hf", "Hf", "Ga", "Te", "Te", "Te", "Te", "Te", "Te", "Be", "Be", "Be", "Be", "Be", "Te", "Te", "Te", "Te", "Te", "Be", "Be", "Be", "Be", "Be", "Te", "Te", "Te", "Te", "Te", "Be", "Be", "Be", "Be", "Be", "Te", "Te", "Te", "Te", "Te", "Be", "Be", "Be", "Be", "Be", "Te", "Te", "Te", "Te", "Te", "Be", "Be", "Be", "Be", "Be", "Te", "Te", "Te", "Te", "Te", "Be", "Be", "Be", "Be", "Be", "Te", "Te", "Te", "Te", "Te", "Be", "Be", "Be", "Be", "Be", "Te", "Te", "Te", "Te", "Te", "Be", "Be", "Be", "Be", "Te", "Te", "Te", "Te", "Te", "Hf", "Be", "Hf", "Hf", "Ga", "Ga", "Hf", "Hf", "Ga", "Ga", "Hf", "Hf", "Ga", "Ga", "Ga", "Ga", "Hf", "Hf", "Ga", "Ga", "Ga", "Ga", "Hf", "Hf", "Ga", "Ga", "Hf", "Hf", "Hf", "Hf", "Ga", "Ga", "Ga", "Ga", "Ga", "Ga", "Hf", "Hf", "Ga", "Ga", "Ga", "Ga", "Hf", "Hf", "Ga", "Ga", "Hf", "Hf", "Hf", "Hf", "Ga", "Ga", "Ga", "Ga"], "cartesian_positions_angstrom": [[-8.264, 7.467, -16.274], [-0.179, 5.373, -16.169], [-1.579, 2.843, -16.2], [-5.652, 8.886, -15.997], [-5.173, 6.133, -15.91], [2.688, 4.006, -15.821], [1.094, 1.855, -15.634], [-2.97, 7.879, -15.578], [-4.425, 3.941, -14.389], [-8.317, 9.648, -14.393], [-2.046, 5.74, -14.201], [-9.871, 7.152, -14.106], [-7.163, 6.297, -14.006], [0.622, 4.307, -13.668], [-0.071, 0.634, -13.412], [-5.272, 8.35, -13.402], [-1.964, 2.952, -13.453], [-4.676, 5.88, -12.175], [-8.108, 10.302, -11.496], [-8.17, 5.959, -11.326], [-0.081, 6.025, -11.206], [0.201, 2.267, -11.136], [-6.095, 5.889, -10.086], [-6.164, 10.075, -10.021], [-1.986, 2.039, -9.894], [-9.865, 10.06, -9.823], [-1.652, 5.93, -9.531], [-6.043, 7.968, -8.652], [-6.02, 4.02, -8.493], [-9.988, 8.007, -8.502], [2.069, 4.053, -8.435], [-2.041, 3.949, -8.371], [-4.071, 8.01, -7.132], [-7.982, 7.969, -7.119], [-11.956, 8.021, -7.044], [0.045, 4.003, -7.037], [-4.044, 4.015, -7.005], [0.019, 2.007, -5.636], [-8.012, 5.99, -5.682], [-7.99, 9.986, -5.679], [-0.01, 6.005, -5.637], [-4.018, 6.033, -5.664], [-6.004, 10.006, -4.245], [-2.001, 6.004, -4.245], [-6.004, 6.004, -4.245], [2.001, 2.001, -4.245], [-2.001, 2.001, -4.245], [-10.006, 8.005, -2.83], [-2.001, 8.005, -2.83], [-6.004, 8.005, -2.83], [2.001, 4.002, -2.83], [-2.001, 4.002, -2.83], [-4.002, 8.005, -1.415], [0.0, 4.002, -1.415], [-4.002, 4.002, -1.415], [-8.005, 8.005, -1.415], [4.002, 4.002, -1.415], [-8.005, 6.004, 0.0], [0.0, 6.004, 0.0], [-4.002, 6.004, 0.0], [-8.005, 10.006, 0.0], [0.0, 2.001, 0.0], [-2.001, 6.004, 1.415], [2.001, 2.001, 1.415], [-2.001, 2.001, 1.415], [-6.004, 6.004, 1.415], [-6.004, 10.006, 1.415], [-2.001, 8.005, 2.83], [2.001, 4.002, 2.83], [-2.001, 4.002, 2.83], [-6.004, 8.005, 2.83], [-10.006, 8.005, 2.83], [0.0, 4.002, 4.245], [-8.005, 8.005, 4.245], [4.002, 4.002, 4.245], [-4.002, 4.002, 4.245], [-4.002, 8.005, 4.245], [-0.01, 5.992, 5.652], [-8.035, 10.003, 5.632], [-0.042, 2.013, 5.656], [-3.992, 5.99, 5.663], [-8.003, 5.991, 5.662], [1.968, 2.051, 7.024], [-6.04, 9.929, 7.031], [-2.051, 2.005, 7.082], [-1.987, 6.015, 7.092], [-5.983, 5.919, 7.104], [-10.138, 8.01, 8.324], [-5.976, 7.956, 8.487], [-2.059, 7.945, 8.514], [-1.994, 3.961, 8.548], [1.924, 4.024, 8.538], [-8.098, 8.03, 9.491], [-4.064, 3.858, 9.774], [-0.015, 0.104, 9.817], [-0.056, 3.903, 10.029], [-8.071, 9.983, 10.918], [-8.047, 5.989, 11.004], [-0.09, 5.93, 11.376], [-4.363, 5.876, 11.432], [0.141, 1.885, 11.669], [-6.103, 8.129, 11.826], [-3.398, 7.952, 12.24], [-9.368, 9.6, 13.393], [-5.072, 3.76, 13.47], [-6.575, 10.963, 13.657], [-2.429, 5.128, 13.713], [0.179, 4.091, 13.769], [-7.962, 5.977, 13.848], [-2.641, 2.613, 14.278], [-6.943, 8.47, 14.365], [-4.495, 6.885, 14.424], [-0.573, 0.744, 14.469], [1.405, 2.317, 15.688], [-6.498, 4.456, 15.744], [-3.807, 4.507, 15.958], [-7.93, 10.42, 15.931], [-1.231, 5.976, 16.179], [-9.342, 7.864, 16.263], [-0.909, 3.162, 16.289], [-4.963, 9.116, 16.319], [1.359, 4.94, 16.407], [-6.66, 6.992, 16.432], [-4.132, 6.764, 17.739], [-0.179, 0.749, 17.748], [-5.518, 4.172, 18.117], [-9.566, 10.151, 18.105], [-2.914, 3.15, 18.258], [-6.966, 9.176, 18.295], [-7.665, 5.875, 18.852], [0.369, 3.883, 18.856], [-9.873, 7.675, 18.974], [-1.806, 5.691, 18.919], [-5.576, 7.422, 20.005], [-1.583, 1.394, 20.046], [-2.956, 7.584, 20.352], [1.022, 1.587, 20.371], [-8.363, 10.95, 20.626], [-4.342, 4.97, 20.576], [0.105, 6.191, 20.771], [-7.899, 8.184, 20.78], [-5.686, 9.982, 20.907], [-1.672, 3.976, 20.849], [-7.17, 5.816, 22.175], [0.804, 3.818, 22.186], [-4.615, 7.214, 22.452], [-0.583, 1.24, 22.497], [-1.987, 6.213, 22.662], [-9.936, 8.309, 22.679], [-6.682, 8.924, 23.363], [-2.657, 2.982, 23.307], [-8.87, 10.776, 23.394], [-4.85, 4.702, 23.28], [-8.612, 6.517, 24.407], [-0.648, 4.544, 24.483]]}}, {"contact_face": "(010)", "contact_strains_percent": [4.0, 0.7], "area_angstrom2": 80.1, "formula": "Be40Ga38Hf24Te45", "electron_barrier_eV": 1.84, "hole_barrier_eV": 0.57, "interface_energy_J_per_m2": 1.08, "rough_electron_barriers_at_the_semiconductors_upper_and_lower_faces_from_the_field_in_its_middle_eV": [1.55, 2.12], "k_mesh": [6, 2, 1], "largest_force_eV_per_angstrom": 0.103, "relaxation_settled": true, "thickest_mixed_layer_angstrom": 0.1, "contact_atoms": 62, "contact_atoms_over_3.6_angstrom_from_the_semiconductors": 43, "structure_from_the_learned_potential": {"lattice_angstrom": [[4.002, 4.002, 0.0], [-12.007, 8.005, 0.0], [-4.381, 4.416, 39.443]], "species": ["Hf", "Hf", "Hf", "Ga", "Ga", "Ga", "Ga", "Ga", "Ga", "Hf", "Hf", "Hf", "Be", "Ga", "Ga", "Te", "Te", "Te", "Te", "Te", "Be", "Be", "Be", "Be", "Te", "Te", "Te", "Te", "Te", "Be", "Be", "Be", "Be", "Be", "Te", "Te", "Te", "Te", "Te", "Be", "Be", "Be", "Be", "Be", "Te", "Te", "Te", "Te", "Te", "Be", "Be", "Be", "Be", "Be", "Te", "Te", "Te", "Te", "Te", "Be", "Be", "Be", "Be", "Be", "Te", "Te", "Te", "Te", "Te", "Be", "Be", "Be", "Be", "Be", "Te", "Te", "Te", "Te", "Te", "Be", "Be", "Be", "Be", "Be", "Te", "Te", "Te", "Te", "Te", "Be", "Be", "Be", "Be", "Be", "Te", "Te", "Te", "Te", "Te", "Ga", "Ga", "Ga", "Hf", "Hf", "Hf", "Ga", "Ga", "Ga", "Ga", "Ga", "Ga", "Hf", "Hf", "Hf", "Ga", "Ga", "Ga", "Hf", "Hf", "Hf", "Ga", "Ga", "Ga", "Ga", "Ga", "Ga", "Hf", "Hf", "Hf", "Ga", "Ga", "Ga", "Hf", "Hf", "Hf", "Ga", "Ga", "Ga", "Ga", "Ga", "Ga", "Hf", "Hf", "Hf", "Ga", "Ga", "Ga"], "cartesian_positions_angstrom": [[-6.683, 8.584, -15.513], [-1.324, 7.264, -15.488], [0.006, 1.905, -15.537], [-7.241, 11.197, -14.817], [-5.965, 5.897, -14.742], [-0.697, 4.566, -14.636], [1.95, 3.867, -14.485], [-8.714, 6.591, -14.445], [-3.208, 5.209, -14.36], [-9.406, 9.274, -13.744], [-2.592, 2.456, -13.703], [-3.976, 7.941, -13.578], [3.62, 3.926, -12.917], [-6.894, 7.905, -12.851], [-5.03, 3.908, -12.774], [0.048, 2.162, -12.37], [-4.058, 6.06, -11.318], [-7.905, 5.89, -11.304], [0.103, 5.943, -11.289], [-8.083, 10.155, -11.244], [-1.955, 5.905, -9.888], [-5.943, 10.037, -9.934], [2.311, 2.051, -9.468], [-5.978, 5.977, -9.801], [1.959, 4.109, -8.53], [-1.975, 3.933, -8.564], [-10.039, 7.962, -8.457], [-6.009, 8.033, -8.504], [-1.962, 7.964, -8.494], [-0.034, 4.014, -7.11], [3.895, 4.014, -7.06], [-3.9, 3.998, -7.109], [-8.004, 8.003, -7.044], [-3.972, 7.992, -7.078], [-0.0, 2.011, -5.66], [-7.997, 5.992, -5.663], [-8.01, 10.003, -5.654], [0.006, 6.008, -5.657], [-4.006, 6.0, -5.668], [-6.004, 10.006, -4.245], [-2.001, 6.004, -4.245], [-6.004, 6.004, -4.245], [2.001, 2.001, -4.245], [-2.001, 2.001, -4.245], [-10.006, 8.005, -2.83], [-2.001, 8.005, -2.83], [-6.004, 8.005, -2.83], [2.001, 4.002, -2.83], [-2.001, 4.002, -2.83], [-4.002, 8.005, -1.415], [0.0, 4.002, -1.415], [-4.002, 4.002, -1.415], [-8.005, 8.005, -1.415], [4.002, 4.002, -1.415], [-8.005, 6.004, 0.0], [0.0, 6.004, 0.0], [-4.002, 6.004, 0.0], [-8.005, 10.006, 0.0], [0.0, 2.001, 0.0], [-2.001, 6.004, 1.415], [2.001, 2.001, 1.415], [-2.001, 2.001, 1.415], [-6.004, 6.004, 1.415], [-6.004, 10.006, 1.415], [-2.001, 8.005, 2.83], [2.001, 4.002, 2.83], [-2.001, 4.002, 2.83], [-6.004, 8.005, 2.83], [-10.006, 8.005, 2.83], [0.0, 4.002, 4.245], [-8.005, 8.005, 4.245], [4.002, 4.002, 4.245], [-4.002, 4.002, 4.245], [-4.002, 8.005, 4.245], [0.006, 6.002, 5.656], [-8.003, 9.998, 5.679], [0.012, 1.999, 5.663], [-4.012, 6.001, 5.654], [-8.023, 6.013, 5.669], [-2.007, 6.008, 7.044], [-1.99, 1.988, 7.058], [-6.02, 6.016, 7.06], [-10.003, 10.006, 7.093], [-6.01, 10.006, 7.11], [-1.987, 3.996, 8.434], [-2.051, 8.015, 8.466], [2.039, 4.005, 8.522], [-10.042, 8.016, 8.545], [-5.982, 7.983, 8.531], [-4.013, 4.053, 9.785], [0.015, 3.984, 9.856], [-8.008, 7.988, 9.874], [3.978, 3.999, 10.031], [-3.98, 7.978, 10.004], [-0.297, 6.058, 11.118], [-0.075, 2.081, 11.395], [-3.922, 5.899, 11.373], [-8.123, 6.054, 11.368], [-7.892, 9.899, 11.397], [-6.079, 6.982, 12.942], [-9.91, 8.899, 12.963], [-3.018, 2.176, 13.305], [-5.965, 9.926, 13.698], [-4.568, 4.585, 13.908], [0.646, 3.245, 13.995], [-1.887, 4.102, 14.56], [-8.626, 10.678, 14.589], [-7.274, 5.117, 14.544], [-2.612, 6.617, 14.821], [-1.295, 1.185, 14.918], [-7.96, 7.934, 14.882], [-5.273, 7.195, 15.623], [-10.601, 8.55, 15.645], [0.027, 5.889, 15.837], [-4.946, 9.894, 16.377], [-3.582, 4.57, 16.483], [1.713, 3.209, 16.526], [-7.652, 9.65, 17.152], [-6.287, 4.305, 17.17], [-1.011, 2.979, 17.159], [-0.265, 0.347, 17.968], [-6.939, 7.009, 17.927], [-1.639, 5.669, 18.027], [-9.609, 7.668, 18.211], [-4.28, 6.36, 18.227], [1.066, 4.992, 18.321], [1.681, 2.292, 19.138], [-5.002, 8.992, 19.074], [-3.67, 3.657, 19.116], [-7.638, 10.619, 19.816], [-6.323, 5.296, 19.805], [-0.969, 3.897, 19.802], [-7.927, 7.926, 20.472], [-2.601, 6.61, 20.503], [-1.234, 1.235, 20.54], [-10.558, 8.632, 21.397], [-5.236, 7.33, 21.373], [0.094, 5.954, 21.339], [0.783, 3.296, 21.67], [-5.88, 9.976, 21.657], [-4.568, 4.651, 21.638], [-8.585, 10.588, 22.489], [-7.262, 5.271, 22.477], [-1.934, 3.942, 22.396], [-7.062, 7.964, 23.117], [-1.718, 6.625, 23.11], [-0.354, 1.283, 23.191]]}, "structure_relaxed_in_r2scan": {"lattice_angstrom": [[4.002, 4.002, 0.0], [-12.007, 8.005, 0.0], [-4.384, 4.455, 39.391]], "species": ["Hf", "Hf", "Hf", "Ga", "Ga", "Ga", "Ga", "Ga", "Ga", "Hf", "Hf", "Hf", "Be", "Ga", "Ga", "Te", "Te", "Te", "Te", "Te", "Be", "Be", "Be", "Be", "Te", "Te", "Te", "Te", "Te", "Be", "Be", "Be", "Be", "Be", "Te", "Te", "Te", "Te", "Te", "Be", "Be", "Be", "Be", "Be", "Te", "Te", "Te", "Te", "Te", "Be", "Be", "Be", "Be", "Be", "Te", "Te", "Te", "Te", "Te", "Be", "Be", "Be", "Be", "Be", "Te", "Te", "Te", "Te", "Te", "Be", "Be", "Be", "Be", "Be", "Te", "Te", "Te", "Te", "Te", "Be", "Be", "Be", "Be", "Be", "Te", "Te", "Te", "Te", "Te", "Be", "Be", "Be", "Be", "Be", "Te", "Te", "Te", "Te", "Te", "Ga", "Ga", "Ga", "Hf", "Hf", "Hf", "Ga", "Ga", "Ga", "Ga", "Ga", "Ga", "Hf", "Hf", "Hf", "Ga", "Ga", "Ga", "Hf", "Hf", "Hf", "Ga", "Ga", "Ga", "Ga", "Ga", "Ga", "Hf", "Hf", "Hf", "Ga", "Ga", "Ga", "Hf", "Hf", "Hf", "Ga", "Ga", "Ga", "Ga", "Ga", "Ga", "Hf", "Hf", "Hf", "Ga", "Ga", "Ga"], "cartesian_positions_angstrom": [[-6.646, 8.583, -15.511], [-1.31, 7.286, -15.49], [0.064, 1.906, -15.549], [-7.196, 11.213, -14.77], [-5.976, 5.916, -14.781], [-0.719, 4.607, -14.662], [2.003, 3.866, -14.463], [-8.677, 6.604, -14.484], [-3.215, 5.196, -14.338], [-9.401, 9.26, -13.686], [-2.549, 2.464, -13.679], [-3.981, 7.921, -13.576], [3.641, 3.881, -12.878], [-6.825, 7.935, -12.86], [-5.114, 3.878, -12.736], [0.058, 2.149, -12.4], [-4.08, 6.022, -11.327], [-7.921, 5.932, -11.354], [0.07, 5.905, -11.335], [-8.092, 10.143, -11.193], [-1.99, 5.902, -9.872], [-5.932, 10.029, -9.929], [2.304, 2.058, -9.432], [-6.002, 5.976, -9.814], [1.952, 4.124, -8.505], [-1.976, 3.936, -8.541], [-10.039, 7.959, -8.446], [-6.006, 8.026, -8.504], [-1.972, 7.963, -8.501], [-0.034, 4.021, -7.093], [3.901, 4.013, -7.053], [-3.913, 3.997, -7.104], [-7.998, 8.008, -7.042], [-3.973, 7.989, -7.078], [-0.006, 2.011, -5.655], [-7.997, 5.995, -5.665], [-8.009, 10.006, -5.649], [0.005, 6.014, -5.65], [-4.009, 6.0, -5.665], [-6.004, 10.006, -4.245], [-2.001, 6.004, -4.245], [-6.004, 6.004, -4.245], [2.001, 2.001, -4.245], [-2.001, 2.001, -4.245], [-10.006, 8.005, -2.83], [-2.001, 8.005, -2.83], [-6.004, 8.005, -2.83], [2.001, 4.002, -2.83], [-2.001, 4.002, -2.83], [-4.002, 8.005, -1.415], [0.0, 4.002, -1.415], [-4.002, 4.002, -1.415], [-8.005, 8.005, -1.415], [4.002, 4.002, -1.415], [-8.005, 6.004, 0.0], [0.0, 6.004, 0.0], [-4.002, 6.004, 0.0], [-8.005, 10.006, 0.0], [0.0, 2.001, 0.0], [-2.001, 6.004, 1.415], [2.001, 2.001, 1.415], [-2.001, 2.001, 1.415], [-6.004, 6.004, 1.415], [-6.004, 10.006, 1.415], [-2.001, 8.005, 2.83], [2.001, 4.002, 2.83], [-2.001, 4.002, 2.83], [-6.004, 8.005, 2.83], [-10.006, 8.005, 2.83], [0.0, 4.002, 4.245], [-8.005, 8.005, 4.245], [4.002, 4.002, 4.245], [-4.002, 4.002, 4.245], [-4.002, 8.005, 4.245], [0.001, 6.001, 5.654], [-8.01, 9.999, 5.686], [0.007, 1.997, 5.665], [-4.017, 6.003, 5.654], [-8.025, 6.016, 5.672], [-2.009, 6.01, 7.044], [-1.998, 1.98, 7.058], [-6.019, 6.021, 7.064], [-10.016, 9.999, 7.101], [-6.014, 10.005, 7.112], [-2.001, 3.993, 8.421], [-2.046, 8.022, 8.458], [2.009, 3.997, 8.53], [-10.053, 8.008, 8.553], [-5.982, 7.992, 8.537], [-4.013, 4.034, 9.782], [-0.026, 3.994, 9.86], [-8.013, 7.98, 9.878], [3.956, 3.971, 10.028], [-3.973, 7.995, 9.996], [-0.32, 6.063, 11.118], [-0.099, 2.066, 11.389], [-3.912, 5.899, 11.333], [-8.076, 6.064, 11.394], [-7.937, 9.88, 11.426], [-6.027, 7.061, 12.933], [-9.941, 8.782, 12.945], [-3.009, 2.12, 13.296], [-5.955, 9.913, 13.703], [-4.549, 4.614, 13.859], [0.648, 3.227, 13.958], [-1.874, 4.053, 14.572], [-8.622, 10.662, 14.567], [-7.241, 5.143, 14.562], [-2.573, 6.609, 14.816], [-1.243, 1.166, 15.003], [-7.927, 7.915, 14.929], [-5.24, 7.211, 15.635], [-10.555, 8.564, 15.677], [0.063, 5.945, 15.856], [-4.975, 9.914, 16.366], [-3.593, 4.657, 16.462], [1.703, 3.231, 16.528], [-7.643, 9.665, 17.145], [-6.292, 4.299, 17.166], [-1.005, 2.98, 17.161], [-0.269, 0.359, 17.938], [-6.955, 6.998, 17.886], [-1.65, 5.663, 17.996], [-9.618, 7.687, 18.215], [-4.308, 6.358, 18.264], [1.047, 5.001, 18.345], [1.726, 2.309, 19.14], [-4.989, 8.998, 19.043], [-3.662, 3.67, 19.086], [-7.586, 10.652, 19.803], [-6.314, 5.303, 19.8], [-0.94, 3.893, 19.793], [-7.942, 7.96, 20.444], [-2.618, 6.602, 20.511], [-1.254, 1.236, 20.539], [-10.561, 8.626, 21.355], [-5.245, 7.327, 21.314], [0.087, 5.943, 21.276], [0.764, 3.271, 21.703], [-5.879, 9.97, 21.671], [-4.589, 4.641, 21.64], [-8.578, 10.585, 22.464], [-7.266, 5.278, 22.49], [-1.956, 3.952, 22.361], [-7.036, 7.981, 23.079], [-1.624, 6.604, 23.107], [-0.325, 1.23, 23.181]]}}], "notes_on_the_results": {"notes": ["in cells 1, 2, 3 and 4 the two interfaces together are rich in the semiconductor's anions, as the search could choose among a face's endings and add atoms; a real contact with fewer to draw on could have another barrier", "the search could add or remove atoms at the chemical potentials given, as if from a reservoir, and the interface energy includes what that gained; had the two crystals been their only source, with pure elements left over, the same cells would give 1.52 J/m², or less if those elements reacted in turn"]}, "run_times": ["structure search with the learned potential PET-MAD, 6 runs (146 to 169 atoms): 410 to 948 s each on 16 vCPUs (AMD EPYC, Intel Xeon).", "r²SCAN relaxation in our DFT code, 4 runs (147 to 169 atoms): 153 to 603 s each on 16 vCPUs (AMD EPYC, Intel Xeon).", "r²SCAN single point in our DFT code (149 atoms): 1,687 s on 16 vCPUs (AMD EPYC).", "r²SCAN single point in our DFT code (169 atoms): 217 s on 60 vCPUs (AMD EPYC).", "r²SCAN single point in our DFT code, 2 runs (147 to 155 atoms): 290 to 308 s each on 16 vCPUs (AMD EPYC)."]}